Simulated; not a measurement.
{"formula": "HfRh4Zn3", "space_group": "P4/mmm", "property": "Bader charges", "method": {"name": "r²SCAN, with Bader's analysis of the density", "program": "our DFT code", "known_error": "In our tests on over 100 crystals, our DFT code's and VASP's mean charges of an element differed by 0.01 e in the median, and by about 0.3 e at most, in perchlorates, where our DFT code's match a calculation with all the electrons."}, "notes": ["Sites are numbered by element in the order of the structure's list, and are given only where an element's atoms differ by 0.05 e or more.", "A Bader charge is not an oxidation state: in a salt it's usually smaller, and in an alloy it also counts how the atoms share the space.", "Our own script averages the atoms' charges, and gives any maximum of the density on a bond between two like atoms of a non-metal or metalloid to those atoms.", "Electrons between the atoms, as in an electride, count as an atom's unless the density has a maximum there.", "The values leave out spin–orbit coupling."], "structure": {"cell": {"a": 4.305, "c": 6.113}, "sites": [["Hf", "1a", 0, 0, 0], ["Rh", "4i", 0, 0.5, 0.2602], ["Zn", "1b", 0, 0, 0.5], ["Zn", "1c", 0.5, 0.5, 0], ["Zn", "1d", 0.5, 0.5, 0.5]], "relaxed_in": "r²SCAN", "starting_structure": "a calculated one from the Open Quantum Materials Database"}, "values": {"mean_charges_e": {"Hf": 1.74, "Rh": -0.72, "Zn": 0.38}, "charges_of_unlike_sites_e": {"Zn1": 0.39, "Zn2": 0.33, "Zn3": 0.43}, "mean_basin_volumes_Å3": {"Hf": 11.8, "Rh": 17.1, "Zn": 11.0}}, "ground_state": {"method": "r²SCAN", "program": "our DFT code", "energy_above_hull_meV_per_atom": 0, "magnetic_order": "none"}, "run_times": {"this_property": ["Our DFT code, r²SCAN single point with Bader charges (8 atoms, 768 k-points): 37 s on 4 vCPUs (AMD EPYC)."]}}